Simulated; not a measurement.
{"formula": "Er3CuGeS7", "space_group": "P6_3", "property": "band gap", "method": {"name": "HSE06, without phonons or spin–orbit coupling", "program": "our DFT code", "known_error": "In our tests on 80 compounds of Cu or Ag, HSE06 missed the measured gap by 0.35 eV on average, and was usually too narrow."}, "notes": ["HSE06's band edges were sought on its k-mesh, at points where the ground state's bands lie at or near their edges, and where its own levels pointed to a narrower gap. So a place that symmetry doesn't fix is usually taken from those bands, and is only rough.", "Real 4f levels can lie within the gap, and absorb light below it.", "Coordinates of k are in the reciprocal axes of the conventional cell.", "The remaining notes are on the crystal's structure and ground state.", "Er is calculated as trivalent, with its 4f electrons held in the core, so their moment and levels are left out. Its PAW file is pslibrary's, regenerated with an added f projector that was set by agreement with VASP."], "values": {"band_gap_eV": 2.76, "gap_type": "direct", "valence_top_at": "near k = (0, 0, 0.33)", "conduction_bottom_at": "near k = (0, 0, 0.33)", "least_direct_gap_eV": 2.76}, "structure": {"cell": {"a": 9.706, "c": 5.886}, "sites": [["Er", "6c", 0.1407, 0.3593, 0], ["Cu", "2a", 0, 0, 0.086], ["Ge", "2b", "1/3", "2/3", 0.4199], ["S", "2b", "1/3", "2/3", 0.7938], ["S", "6c", 0.0961, 0.5735, 0.2586], ["S", "6c", 0.1068, 0.2609, 0.5589]], "relaxed_in": "r²SCAN", "starting_structure": "a calculated one from the Materials Project"}, "ground_state": {"method": "r²SCAN", "program": "our DFT code", "energy_above_hull_meV_per_atom": 0, "band_gap_eV": 2.04, "magnetic_order_without_4f_moments": "none"}, "run_times": {"this_property": ["Our DFT code, HSE06 single point with band energies (24 atoms, 36 k-points, bands at 4 k-points): 7.0 min on 16 vCPUs (AMD EPYC)."]}}